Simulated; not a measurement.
{"formula": "C4H4IN3", "space_group": "Cmce", "property": "effective masses", "method": {"name": "r²SCAN+rVV10 without spin–orbit coupling or phonons, as the bare bands' conductivity masses, averaged over each edge's carriers at 300 K", "program": "The DFT code and BoltzTraP2 26.3.1"}, "notes": ["A carrier's mass is the harmonic mean over directions.", "The distance to the next band is the least at one k-point, among the states within 0.1 eV of the edge.", "Spin–orbit coupling on its heavy atoms can change the masses markedly.", "Coordinates of k are in the reciprocal axes of the conventional cell.", "The remaining notes are on the crystal's structure and ground state.", "In a crystal of molecules, the gap in r²SCAN+rVV10 was typically 35 to 45% narrower than by G₀W₀ in our tests."], "caution": "Some of these results are doubtful; see the notes after them.", "structure": {"cell": {"a": 7.794, "b": 8.217, "c": 17.863}, "sites": [["C", "8f", 0, 0.0714, 0.1463], ["C", "8f", 0, 0.1796, 0.9493], ["C", "16g", 0.1523, -0.0052, 0.8805], ["H", "16g", 0.1129, 0.1606, 0.5201], ["H", "16g", 0.2241, 0.0542, 0.3637], ["N", "8f", 0, 0.1904, 0.4947], ["N", "16g", 0.154, 0.1193, 0.9277], ["I", "8f", 0, 0.2664, 0.2211]], "relaxed_in": "r²SCAN+rVV10", "starting_structure": "a measured one from the Crystallography Open Database"}, "values": {"electron_mass_mₑ": 2.7, "electron_masses_by_direction_mₑ": {"along b": 1.8, "along a": 2.5, "along c": 7.4}, "electron_density_of_states_mass_mₑ": 2.7, "effective_density_of_conduction_states_at_300_K_per_cm3": 1.1e+20, "conduction_bottom_at": "zone-boundary point k = (0, 1, 0)", "distance_to_the_next_conduction_band_eV": 0.0, "hole_mass_mₑ": 8.7, "hole_masses_by_direction_mₑ": {"along b": 3.6, "along c": 26, "along a": 35}, "hole_density_of_states_mass_mₑ": 13, "effective_density_of_valence_states_at_300_K_per_cm3": 1.2e+21, "valence_top_at": "near k = (0.48, 0, 0)", "distance_to_the_next_valence_band_eV": 0.0}, "ground_state": {"method": "r²SCAN+rVV10", "program": "dft", "energy_above_hull_meV_per_atom": 257, "magnetic_order": "none"}, "notes_on_the_results": {"notes": ["The remaining notes are on the crystal's structure and ground state.", "Its volume ends 6% smaller than in the measured structure from which it began. The calculation leaves out thermal and zero-point expansion."], "on_the_method": {"known_error": "We have no test on crystals of molecules or on bands as narrow as its holes', whose masses depend strongly on the functional, and whose real carriers often hop as small polarons."}}, "run_times": {"this_property": ["r²SCAN+rVV10 single point with band energies, 6 runs (48 atoms, 16 k-points): from 4 s (bands at 1 k-point) to 40 s (bands at 320 k-points) on 16 vCPUs (AMD EPYC), summing to 2.2 min.", "BoltzTraP2, band interpolation and Boltzmann transport (48 atoms, 10 bands, 215 irreducible k-points): 4 s on 4 vCPUs (AMD EPYC).", "Together these used 36 vCPU-minutes."]}}